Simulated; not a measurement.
{"formula": "Zr2Ni2SnSb", "space_group": "I-42d", "property": "relaxed structure and formation energy", "method": {"name": "r²SCAN", "program": "dft", "known_error": "On alloys and other crystals with few anions or none in our tests, it missed measured formation enthalpies by 0.05 eV per atom and volumes by 1.5% on average. Its competing phases and elements may have used any of our builds. Put on one zero, their energies agreed within 0.13 meV per atom in nine of ten, but about one magnetic run in fifty ended in another state."}, "notes": ["A learned potential took the relaxation's first steps, and DFT finished it. No distortion of lower symmetry was looked for, except any that an order of spins or orbitals brings, so the crystal may be unstable against one.", "The values with spin–orbit coupling rest on a further run, with no atom moved. All the others leave it out.", "The hull is built from a list of measured and predicted phases of these elements, in the same method. Most of those were relaxed by a learned potential and then loosely by DFT, which in a few left the potential's cell as it was.", "In our tests the cohesive energies of 22 transition metals missed by 0.4 eV per atom on average, and a compound carries its elements' errors in proportion.", "The states at the Fermi level are averaged over about 0.1 eV.", "Our list of phases has no other structure of this formula, so none was compared.", "r²SCAN puts grey tin, the reference for Sn, about 0.1 eV per atom too far below white tin, the metal (against the real difference in Mehl et al., arXiv:2010.07168). So a metal's formation energy can be about 0.1 eV too high for each Sn atom, as our fit to measured intermetallics also finds, with a wide scatter. That changes its energy above the hull only where elemental Sn is a competing phase."], "values": {"formation_energy_eV_per_atom": -0.743, "energy_above_hull_meV_per_atom": 0, "cohesive_energy_eV_per_atom": 5.16, "band_gap_eV": 0.0, "states_at_fermi_level_per_eV_per_atom": 0.4, "unenhanced_sommerfeld_coefficient_mJ_per_K2_per_mol_of_atoms": 0.95, "density_g_per_cm3": 7.86, "volume_Å3_per_atom": 19.01, "magnetic_order": "none", "formation_energy_with_spin_orbit_eV_per_atom": -0.742, "band_gap_with_spin_orbit_eV": 0.0, "states_at_fermi_level_with_spin_orbit_per_eV_per_atom": 0.41, "dimensions_of_bonding": 3, "is_polar": false, "nearest_neighbours_Å": {"Ni–Sb": 2.63, "Zr–Ni": 2.65, "Ni–Sn": 2.66}, "neighbours": {"Zr": "4 Ni at 2.65 Å, 3 Sn (1 at 3.03 and 2 at 3.05 Å) and 3 Sb (2 at 3.05 and 1 at 3.08 Å)", "Ni": "2 Sb at 2.63 Å, 4 Zr at 2.65 Å and 2 Sn at 2.66 Å", "Sn": "4 Ni at 2.66 Å and 6 Zr (2 at 3.03 and 4 at 3.05 Å)", "Sb": "4 Ni at 2.63 Å and 6 Zr (4 at 3.05 and 2 at 3.08 Å)"}, "lowest_mixture_of_other_formulas": [{"formula": "ZrNiSn", "space_group": "F-43m", "share_of_atoms": 0.5, "formation_energy_eV_per_atom": -0.754, "structure_is_from": "the Materials Project"}, {"formula": "Zr3Ni4Sb4", "space_group": "I-42m", "share_of_atoms": 0.358, "formation_energy_eV_per_atom": -0.731, "structure_is_from": "OQMD"}, {"formula": "Zr5NiSb3", "space_group": "P6_3/mcm", "share_of_atoms": 0.11, "formation_energy_eV_per_atom": -0.797, "structure_is_from": "the Materials Project"}, {"formula": "ZrNi3", "space_group": "P6_3/mmc", "share_of_atoms": 0.033, "formation_energy_eV_per_atom": -0.441, "structure_is_from": "the Materials Project"}], "energy_above_that_mixture_meV_per_atom": -3}, "structure": {"cell": {"a": 6.109, "c": 12.228}, "sites": [["Zr", "8c", 0, 0, 0.248], ["Ni", "8d", 0.254, 0.25, 0.125], ["Sn", "4a", 0, 0, 0], ["Sb", "4b", 0, 0, 0.5]], "relaxed_in": "r²SCAN", "before_relaxation": {"source": "a guess, made by putting other elements into another crystal's structure, and relaxing or resizing it with learned potentials", "space_group": "I-42d", "cell": {"a": 6.098, "c": 12.203}, "sites": [["Zr", "8c", 0, 0, 0.2478], ["Ni", "8d", 0.2535, 0.25, 0.125], ["Sn", "4a", 0, 0, 0], ["Sb", "4b", 0, 0, 0.5]]}}, "notes_on_the_results": {"notes": ["The formation energy is relative to ω-Zr (lower in r²SCAN than its usual form), ferromagnetic fcc Ni, grey Sn and rhombohedral Sb.", "The relaxed crystal is itself among the listed phases, one built by analogy with a form of Zr₂Ni₂GaSb.", "No lower state came from starting with parallel spins."]}, "run_times": {"relaxation_and_ground_state": ["The learned potential PET-OMat, first guess at the structure, which DFT may not use (12 atoms): 7 s on 4 vCPUs (AMD EPYC).", "r²SCAN single point, 5 runs (12 atoms): from 13 s (147 k-points, light settings) to 30 s (392 k-points) on 4 vCPUs (AMD EPYC), summing to 1.8 min.", "r²SCAN relaxation (12 atoms, 200 k-points, 4 steps): 11 s on 16 vCPUs (AMD EPYC).", "r²SCAN single point with band energies (12 atoms, 200 k-points, bands at 112 k-points): 21 s on 16 vCPUs (AMD EPYC).", "r²SCAN single point with density of states (12 atoms, 75 k-points, 600-point k-mesh for the density of states): 31 s on 4 vCPUs (AMD EPYC).", "r²SCAN+SOC single point with density of states (12 atoms, 75 k-points, 600-point k-mesh for the density of states): 30 s on 16 vCPUs (AMD EPYC).", "Together these used 26 vCPU-minutes."]}}